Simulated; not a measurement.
{"formula": "Na3IrO4", "space_group": "Cmmm", "property": "lattice thermal conductivity", "of": {"temperature_K": 300}, "method": {"name": "the phonons' Boltzmann equation with three-phonon, four-phonon and isotope scattering but none by spins, and wave-like tunnelling between branches, on forces from r²SCAN", "program": "The DFT code, phono3py 4.13 and FourPhonon 1.3, with our own scripts for the force constants", "known_error": "In our test of r²SCAN near 300 K on 44 crystals that are bonded in three dimensions, it lay typically 13% above single crystals' measured values and 50% above polycrystals', and one in ten was off by a factor of 2. None of those was a metal or a magnet, or held hydrogen."}, "notes": ["The crystal is taken as perfectly ordered, and any mixing of its elements on one kind of site, as in a solid solution, would usually lower the conductivity, and greatly if their masses differ widely.", "The conductivity is a mean over directions, for the perfect lattice as it is at 0 K, whether or not that survives to this temperature.", "The force constants were fitted to the forces in 68 randomly displaced supercells, with Born charges found by perturbation theory with PBEsol+U, on the crystal as relaxed in that, with a U of 2.5 eV on Ir.", "The forces are those of the antiferromagnetic state that was calculated, at 0 K. Heat that the spins carry is left out, and so is their scattering of phonons. That scattering would lower the lattice's part, above all where the spins are disordered. In our test at 300 K, MnF₂, MnO and MnTe, and NiO and Fe₂O₃ with a U, came out at 0.7 to 1.4 times their measured conductivities, but Cr₂O₃ at 3.4 times.", "The strongest bonds set the cubic forces' share, which says little of a loosely held atom.", "The carriers' medians are weighted by the heat that each mode carries, and that of the free path needn't be the product of the other two. These medians follow whichever modes still carry the heat, so more scattering can raise them.", "The carriers' speed along a direction is only its part that way, and the figures that name no direction are of the mean.", "Branches are counted from the lowest at each wavevector.", "The phonons' mesh has 1,190 wavevectors, and a listed mode's share of the heat is that of all its equivalent wavevectors together. The modes nearest Γ also stand for the longer waves that the mesh misses, so their shares, and those of the lowest frequencies, depend on the mesh. The four-phonon rates are sampled at random, so the lifetime and share of a mode that is scattered mostly that way can be far off.", "Tunnelling between branches is in the conductivity, and is left out of the shares of the heat and of the medians.", "An element's sites are numbered in the order in which the structure lists them.", "The heat capacity and the diffusivity too are the vibrations' alone.", "Wavevectors q are in the reciprocal axes of the conventional cell.", "The values leave out spin–orbit coupling.", "The remaining notes are on the crystal's structure and ground state.", "The magnetic orders were compared without spin–orbit coupling, which is strong on Ir, and can change which is lowest.", "r²SCAN can choose the wrong magnetic order, or give one to a crystal that really has none."], "caution": "The crystal's structure or ground state is in some doubt; see the notes after the results.", "values": {"conductivity_W_per_m_K": 8.9, "conductivity_by_axis_W_per_m_K": {"a": 5.0, "b": 5.2, "c": 17}, "isotopically_pure_conductivity_W_per_m_K": 8.9, "conductivity_in_100_nm_grains_W_per_m_K": 6.4, "conductivity_by_axis_within_one_100_nm_grain_W_per_m_K": {"a": 3.5, "b": 3.4, "c": 12}, "frequency_below_which_heat_is_carried_in_100_nm_grains_cm-1": {"50%": 130, "90%": 429}, "percent_of_heat_by_the_lowest_three_branches_in_100_nm_grains": 49, "lattice_thermal_diffusivity_mm2_per_s": 3.1, "isochoric_heat_capacity_MJ_per_m3_K": 2.85, "heat_carriers": {"median_free_path_nm": 21, "median_speed_km_per_s": 3.0, "median_lifetime_ps": 6.6, "percent_of_heat_capacity_that_carries_half_the_heat": 2.4}, "heat_carriers_along_the_best_direction": {"median_speed_km_per_s": 2.8, "median_lifetime_ps": 6.0, "percent_of_heat_capacity_that_carries_half_the_heat": 2.2}, "heat_carriers_along_the_worst_direction": {"median_speed_km_per_s": 2.0, "median_lifetime_ps": 8.4, "percent_of_heat_capacity_that_carries_half_the_heat": 0.67}, "frequency_below_which_heat_is_carried_cm-1": {"50%": 106, "90%": 312}, "percent_of_heat_by_frequency_cm-1": {"0 to 50": 26, "50 to 100": 22, "100 to 150": 21, "150 to 200": 8, "200 to 250": 9, "250 to 300": 3, "300 to 350": 1, "350 to 400": 1, "400 to 450": 2, "450 to 500": 3, "over 500": 3}, "percent_of_heat_by_branch": {"1": 18, "2": 24, "3": 18, "4": 10, "5": 2, "6": 4, "7 to 24": 24}, "modes_that_carry_the_most_heat": [{"branch": 3, "at": "q = (0, 0, 1/17)", "equivalent_wavevectors": 2, "frequency_cm-1": 39, "speed_km_per_s": 6.3, "lifetime_ps": 71, "percent_of_heat": 3.9}, {"branch": 1, "at": "q = (0, 0, 1/17)", "equivalent_wavevectors": 2, "frequency_cm-1": 20, "speed_km_per_s": 3.2, "lifetime_ps": 240, "percent_of_heat": 3.4}, {"branch": 2, "at": "q = (0, 1/5, 0)", "equivalent_wavevectors": 2, "frequency_cm-1": 23, "speed_km_per_s": 3.0, "lifetime_ps": 160, "percent_of_heat": 2.6}, {"branch": 1, "at": "q = (0, 1/5, 0)", "equivalent_wavevectors": 2, "frequency_cm-1": 22, "speed_km_per_s": 3.0, "lifetime_ps": 140, "percent_of_heat": 2.2}, {"branch": 3, "at": "q = (0, 1/5, 1/17)", "equivalent_wavevectors": 4, "frequency_cm-1": 51, "speed_km_per_s": 5.5, "lifetime_ps": 24, "percent_of_heat": 2.0}, {"branch": 2, "at": "q = (1/7, 0, 1/17)", "equivalent_wavevectors": 4, "frequency_cm-1": 30, "speed_km_per_s": 3.1, "lifetime_ps": 61, "percent_of_heat": 1.9}, {"branch": 1, "at": "q = (1/7, 0, 1/17)", "equivalent_wavevectors": 4, "frequency_cm-1": 30, "speed_km_per_s": 3.1, "lifetime_ps": 61, "percent_of_heat": 1.9}, {"branch": 1, "at": "q = (1/7, 0, 0)", "equivalent_wavevectors": 2, "frequency_cm-1": 23, "speed_km_per_s": 3.0, "lifetime_ps": 110, "percent_of_heat": 1.8}], "heat_capacity_weighted_anharmonic_linewidth_percent_of_frequency": 3.7, "that_linewidth_without_four_phonon_scattering_percent": 1.1, "cubic_forces_at_classical_thermal_displacements_percent_of_harmonic": 20, "four_phonon_percent_of_heat_carrying_phonons_scattering": 18, "tunnelling_percent_of_conductivity": 3}, "structure": {"cell": {"a": 6.399, "b": 9.073, "c": 3.183}, "sites": [["Na", "2a", 0, 0, 0], ["Na", "4f", 0.25, 0.25, 0.5], ["Ir", "2b", 0.5, 0, 0], ["O", "4h", 0.2958, 0, 0.5], ["O", "4i", 0, 0.2903, 0]], "relaxed_in": "r²SCAN", "starting_structure": "a calculated one, made by putting other elements into a structure from the Materials Project or the Crystallography Open Database and relaxing it with the learned potential PET-OMat"}, "ground_state": {"method": "r²SCAN", "program": "dft", "energy_above_hull_meV_per_atom": 18, "magnetic_order": "antiferromagnetic"}, "notes_on_the_results": {"notes": ["The conductivity would be 40% higher without four-phonon scattering, and 2% lower in the relaxation-time approximation. The rise without four-phonon scattering is more than those collisions' share suggests, partly since it rests on modes with little other scattering, which are sampled coarsely.", "Our own correction for the longest sound waves, which phono3py's mesh samples poorly, gives 9% of the conductivity.", "The grains' walls are taken to scatter every phonon. The conductivity in grains includes 0.23 W/(m K) of tunnelling, which was calculated again with the walls' scattering added to the modes' widths. The values by axis within one grain include tunnelling.", "By the fitted force constants, the lowest optical mode at Γ is 82 cm⁻¹, moving the atoms mostly along b, with 88% of its kinetic energy on Na (79% on Na1); and the lowest mode of the waves that double the cell, at q = (1/2, 1/2, 0), is 59 cm⁻¹, with 73% of its kinetic energy on Ir and 20% on O (11% on O2). A mode can be low because its atoms are heavy, so these shares needn't show which atom is held most loosely.", "A separate calculation of its harmonic spectrum, by frozen waves, found no imaginary mode at its own wavevectors.", "The remaining notes are on the crystal's structure and ground state.", "The crystal lies 18 meV per atom above another structure of this formula, one from our own calculations in space group C2/m.", "Without a U, the gap in r²SCAN of a compound with moments on an open d shell can be several times too narrow.", "By the formula's charges, its Ir has four 5d electrons, and in an octahedron spin–orbit coupling usually leaves such an ion with no moment (J = 0). So the real crystal may well have no moments on Ir, and no order of them. In our tests K₂OsBr₆ and Ba₂YIrO₆ kept their moments even with the coupling, though both are really non-magnetic (Warzanowski et al., doi:10.1103/PhysRevB.108.125120, 2023; and Hammerath et al., arXiv:1707.06027, 2017)."]}, "run_times": {"this_property": ["Drawing of randomly displaced supercells: 2 s on 4 vCPUs (AMD EPYC).", "r²SCAN single point, 72 runs (spin-polarised): from 10 s (64 atoms, 2×2×2 k-mesh) to 68 s (80 atoms, 12 k-points) on 16 vCPUs, summing to 37 min.", "PBEsol+U single point, 6 runs (16 atoms, spin-polarised): from 14 s (24 k-points, light settings) to 41 s (192 k-points) on 4 vCPUs (Intel Xeon), summing to 2.3 min.", "PBEsol+U search for the lowest filling of the orbitals, 2 runs (16 atoms, 20 k-points, spin-polarised, light settings): 11 to 12 s each on 4 vCPUs (Intel Xeon).", "PBEsol+U relaxation (16 atoms, 120 k-points, spin-polarised, 6 steps): 15 s on 16 vCPUs (Intel Xeon).", "PBEsol+U single point with band energies (16 atoms, 192 k-points, bands at 121 k-points, spin-polarised): 13 s on 16 vCPUs (AMD EPYC).", "PBEsol+U single point with band energies (16 atoms, 192 k-points, bands at 8 k-points, spin-polarised): 39 s on 4 vCPUs (Intel Xeon).", "PBEsol+U DFPT permittivity and Born charges with their ground state (16 atoms, 120 k-points, further k-points of its own for the field's response, spin-polarised): 41 s on 16 vCPUs (Intel Xeon).", "phono3py and FourPhonon, phonon Boltzmann transport with three-phonon scattering and randomly sampled four-phonon processes, after a fit of force constants to given forces (8 atoms, 1,190 three-phonon q-points): 3.4 min on 16 vCPUs (Intel Xeon).", "Together these used 11 vCPU-hours."]}}